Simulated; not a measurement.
{"formula": "Na4In3NpS8", "space_group": "R-3m", "property": "relaxed structure and formation energy", "method": {"name": "r²SCAN", "program": "dft", "known_error": "On compounds of Pa to Cm in our tests, with or without rVV10, it missed over 50 measured formation enthalpies by 0.07 to 0.08 eV per atom and 147 volumes by 2.2% on average."}, "notes": ["A learned potential took the relaxation's first steps, and DFT finished it. No distortion of lower symmetry was looked for, except any that an order of spins or orbitals brings, so the crystal may be unstable against one.", "The values with spin–orbit coupling rest on a further run, with no atom moved and the spins started along c. All the others leave it out. With Pa to Cm we haven't tested the coupling's effect on the formation energy against measurement, and it can differ much between functionals and between programs.", "The hull is built from a list of measured and predicted phases of these elements, in the same method. Most of those were relaxed by a learned potential and then loosely by DFT, which in a few left the potential's cell as it was.", "In our tests the cohesive energies of Th to Cm missed by up to 1 eV per atom.", "A label such as Na1 counts that element's sites, in the structure's order.", "The formation energy is relative to bcc Na, tetragonal In, α-Np and orthorhombic S₈.", "Our list of phases has no other structure of this formula, so none was compared.", "A partly filled 5f shell has several states in r²SCAN, and a calculation can end in one that is up to 0.1 eV per atom above the lowest, with another gap and another ranking of the magnetic orders.", "The moments on neptunium are the spins alone, without the orbital moment, which opposes the spin and is usually as large or larger. The real moments on neptunium, and their order, may be quite different, or they may vanish.", "Neptunium has no stable isotope, so this crystal is radioactive.", "r²SCAN can choose the wrong magnetic order, or give one to a crystal that really has none."], "caution": "Some of these results are doubtful; see the notes after them.", "values": {"formation_energy_eV_per_atom": -1.276, "energy_above_hull_meV_per_atom": 35, "cohesive_energy_eV_per_atom": 3.74, "band_gap_eV": 0.08, "density_g_per_cm3": 4.41, "volume_Å3_per_atom": 21.86, "magnetic_order": "ferromagnetic", "kind_of_order_is_decided_in_this_method": false, "net_moment_μB_per_formula_unit": 4.0, "formation_energy_with_spin_orbit_eV_per_atom": -1.263, "band_gap_with_spin_orbit_eV": 0.0, "dimensions_of_bonding": 3, "is_polar": false, "nearest_neighbours_Å": {"In–S": 2.66, "Np–S": 2.79, "Na–S": 2.81}, "neighbours": {"Na1": "6 S at 2.81 Å [NaS₆ octahedron, angles 83 to 97°]", "Na2": "6 S (4 at 2.92 and 2 at 2.95 Å) [NaS₆ octahedron, angles 83 to 97°]", "In": "6 S (2 at 2.66 and 4 at 2.68 Å) [InS₆ octahedron, angles 87 to 93°]", "Np": "6 S at 2.79 Å [NpS₆ octahedron]", "S1": "3 In at 2.66 Å and 3 Na at 2.95 Å", "S2": "2 In at 2.68 Å, 1 Np at 2.79 Å and 3 Na (1 at 2.81 and 2 at 2.92 Å)"}, "shortest_distances_of_other_pairs_Å": {"Na–Na": 3.88, "In–In": 3.88, "In–Np": 3.88}, "lowest_mixture_of_other_formulas": [{"formula": "NaInS2", "space_group": "R-3m", "share_of_atoms": 0.75, "formation_energy_eV_per_atom": -1.107, "structure_is_from": "the Materials Project"}, {"formula": "NaNpS2", "space_group": "R-3m", "share_of_atoms": 0.25, "formation_energy_eV_per_atom": -1.927, "structure_is_from": "OQMD"}], "energy_above_that_mixture_meV_per_atom": 35}, "structure": {"cell": {"a": 7.77, "c": 20.071}, "sites": [["Na", "3a", 0, 0, 0], ["Na", "9e", 0.5, 0, 0], ["In", "9d", 0.5, 0, 0.5], ["Np", "3b", 0, 0, 0.5], ["S", "6c", 0, 0, 0.238], ["S", "18h", 0.1598, 0.8402, 0.0902]], "relaxed_in": "r²SCAN", "before_relaxation": {"source": "a calculated one from the Alexandria database", "space_group": "R-3m", "cell": {"a": 7.831, "c": 20.135}, "sites": [["Na", "3a", 0, 0, 0], ["Na", "9e", 0.5, 0, 0], ["In", "9d", 0.5, 0, 0.5], ["Np", "3b", 0, 0, 0.5], ["S", "6c", 0, 0, 0.2387], ["S", "18h", 0.1641, 0.8359, 0.0912]]}}, "notes_on_the_results": {"notes": ["Through its 6 S, Na1 shares edges with 6 Na and 6 In, and corners with 6 Np. Through its 6 S, Na2 shares edges with 6 Na, 4 In and 2 Np, and corners with 6 In. Through its 6 S, In shares edges with 6 Na, 4 In and 2 Np, and corners with 6 Na. Through its 6 S, Np shares edges with 6 Na and 6 In, and corners with 6 Na.", "The magnetic order is undecided, since the lowest states are too close to rank with confidence. The spins lie 7.8 Å or more apart and hardly couple, so they would be paramagnetic at all but the lowest temperatures.", "Whether the band gap is direct is left open, since the calculated cell is nearly 4 copies of a smaller one, whose bands it folds together. r²SCAN puts the filled 5f levels of neptunium too high and the empty ones too low, so the real gap may be much wider than r²SCAN's.", "With spin–orbit coupling it has no gap, as the valence and conduction bands, of both spins together, overlap by at least 0.06 eV.", "A run with spin–orbit coupling can settle in several states, so it was started both afresh and from the saved density of a run without the coupling. The start from the density gives the values with the coupling, since it ended 227 meV per Np atom below the fresh start, which had no gap, or one under 0.05 eV. These starts can't rule out a still lower state. Each run that read the density was on the DFT code, and its time includes a repeat of the run that saved it."]}, "run_times": {"relaxation_and_ground_state": ["The learned potential PET-OMat, first guess at the structure, which DFT may not use (16 atoms): 12 s on 4 vCPUs (AMD EPYC).", "r²SCAN single point (16 atoms, 3×3×3 k-mesh, spin-polarised): 81 s on 4 vCPUs (Intel Xeon).", "r²SCAN single point, 9 runs (spin-polarised): from 15 s (16 atoms, 128 k-points, light settings) to 6.4 min (32 atoms, 392 k-points) on 16 vCPUs (Intel Xeon), summing to 18 min.", "r²SCAN relaxation (16 atoms, 5×5×5 k-mesh, spin-polarised, 6 steps): 1.8 min on 16 vCPUs (Intel Xeon).", "r²SCAN single point with band energies, 3 runs (16 atoms, spin-polarised): from 35 s (108 k-points, bands at 11 k-points) to 2.3 min (784 k-points, bands at 91 k-points) on 16 vCPUs (Intel Xeon), summing to 4.8 min.", "r²SCAN+SOC single point with band energies, 2 runs (16 atoms, 108 k-points, bands at 11 k-points): 3.2 to 4.0 min each on 16 vCPUs (Intel Xeon).", "Together these used 8.6 vCPU-hours."]}}